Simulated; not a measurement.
{"subject": "Diffusion of Pb along the Σ11 (113)[1-10] symmetric tilt boundary of Cu (fcc)", "series": ["Solutes and the host's own atoms diffusing along the Σ11 (113)[1-10] symmetric tilt boundary of Cu (fcc), in which the moving element changes", "Diffusion of Pb along grain boundaries of Cu (fcc), in which the boundary changes", "Diffusion of Pb along the Σ11 (113)[1-10] symmetric tilt boundary of metals, in which the host changes"], "method": "Plane-wave PAW r²SCAN, at a cutoff of 450 eV, with no spin–orbit coupling, zero-point energy, tunnelling or entropy. The periodic cell has 176 sites and one defect, 9.8 Å from its images. Its size is fixed, as are the atoms at its second boundary, 12.0 Å away. The perfect crystal's cell has 108 sites, and meshes that are about as dense. A learned potential proposed the defect's forms and the hops between them, some of several atoms at once, within about 4.5 Å of the boundary. An optimiser of ours then relaxed on r²SCAN's forces the forms that might be lowest, and the forms and saddles of the lowest routes, aiming at 0.03 eV/Å, on 4 k-points and with a Gaussian smearing of 0.25 eV. Those runs had no spin. It passed by those of the host's hops that the potential, corrected by the case's DFT results, put about 0.3 eV or more under their route's top. Hops in which atoms pass from site to site in a ring round the cell were left out. Each relaxed hop was traced from end to end, in steps that move no atom by more than about 1 Å, so a short one may have no points but its ends and its top. No frequencies were calculated. Each energy is a single point on 30 k-points, with a search for lower electronic states, extrapolated from a smearing of 0.15 eV. There the program solves a few k-points and interpolates to the rest, and the search's trials take a coarser mesh. The other methods are such single points on r²SCAN's deciding structures, on 30 k-points, scaled to their own volume of Cu: PBEsol (360 eV, lengths × 0.9964) and RPBE (360 eV, lengths × 1.0269). Lengths, charges and moments are r²SCAN's. A route is a chain of hops that carries Pb on without end, at least partly along the named direction, and its migration barrier is its highest point over that defect's lowest form. A guest and its vacancy or extra atom travel together, within about half the cell's width, so routes on which they part are left out. Each activation energy counts from the lowest state in its own cell, so where the boundary binds the mover it can have a higher one than the crystal and still carry more. An activation energy adds the cost of forming that defect from the lowest state of Pb in the same cell, with the host's atoms taken from or given to the perfect crystal.", "known_errors": "In random cases without a gap, a second search, twice as hard and on another potential, changed the easiest direction's value by 0.03 eV on average (2% of the mean value), and by over 0.1 eV in 4 of 32, and the other direction's by 0.02 eV on average (1% of the mean value), and by over 0.1 eV in 3 of 32. In tests, mostly of metals' grain boundaries, a new search in a cell of about twice the area changed the easiest direction's value by 0.15 eV on average (8% of the mean value), and by over 0.1 eV in 7 of 12, and the other direction's by 0.13 eV on average (6% of the mean value), and by over 0.1 eV in 3 of 11. One ordered boundary or interface at 0 K isn't a real one, which is more disordered and has many routes.", "lab_check": "This sort missed its lab check, of activation energies in metals. Differences between guests in one metal were off by 0.41 eV, or 148% of their measured size. Differences between metals' self-diffusion were off by 0.50 eV, or 54% of their measured size. Most guests' measurements are of the triple product, which includes segregation, and were compared with the route's top over the guest in the perfect crystal. The median of three of our higher-energy boundaries stood for a polycrystal. Each was taken in its easiest direction, though a real polycrystal needs the harder ones too.", "clean_boundary": {"method": "r²SCAN", "crystal": "fcc", "sigma": 11, "disorientation_deg": 50.48, "energy_J_m2": 0.348, "excess_volume_A": 0.14, "work_of_separation_J_m2": 3.36, "roomiest_hole_radius_A": 1.92, "roomiest_hole_radius_in_the_bulk_A": 1.79, "repeat_in_coincidence_cells": 1, "found_by": "A search of 2,376 trials on interatomic potentials, ranked by the learned PET-MAD, varied the grains' slide, the boundary's number of atoms and its repeat, at the crystal's composition. r²SCAN relaxed the lowest candidates, and this is the lowest of those that ended soundly, or the simplest that ties with it."}, "in_the_perfect_crystal": [{"defect": "Pb on a site", "searched": {"PET-MAD": {"starts": 5, "forms": 1}, "r²SCAN": {"forms": 1}}, "forms": [{"form": "A", "Pb": {"neighbours_A": {"Cu": [2.65, 2.65, 2.65, 2.65, 2.65, 2.65, 2.65, 2.65, 2.65, 2.65, 2.65, 2.65]}, "next_atom_beyond_those_A": 3.59, "Voronoi_volume_A3": 13.2, "from_the_nearest_Cu_site_A": 0.0, "Bader_charge_e": 0.13}, "over_the_lowest_form_eV": {"r²SCAN": 0.0}}], "lowest_form_over_the_lowest_state_of_Pb_here_eV": {"r²SCAN": 0.0, "PBEsol": 0.0, "RPBE": 0.0}}, {"defect": "Pb in place of Cu, with one Cu vacancy", "searched": {"PET-MAD": {"starts": 20, "forms": 5, "paths": 9}, "r²SCAN": {"forms": 2, "paths": 2, "further_tops_looked_at": 1}}, "forms": [{"form": "A", "Pb": {"neighbours_A": {"Cu": [2.58, 2.58, 2.58, 2.58, 2.65, 2.65, 2.76, 2.76, 2.76, 2.76, 2.85]}, "next_atom_beyond_those_A": 3.34, "Voronoi_volume_A3": 14.8, "from_the_nearest_Cu_site_A": 0.31, "Bader_charge_e": 0.17}, "emptiest_Cu_site_before_it_was_emptied": {"neighbours_A": {"Cu": [2.53, 2.53, 2.53, 2.53, 2.53, 2.53, 2.53, 2.53, 2.53, 2.53, 2.53, 2.53]}, "next_atom_beyond_those_A": 3.58, "Voronoi_volume_A3": 11.4}, "nearest_atom_to_that_site_now_A": 2.22, "Pb_to_that_A": 2.22, "over_the_lowest_form_eV": {"r²SCAN": 0.0}}, {"form": "B", "Pb": {"neighbours_A": {"Cu": [2.64, 2.65, 2.65, 2.65, 2.65, 2.65, 2.65, 2.66, 2.66, 2.66, 2.66, 2.67]}, "next_atom_beyond_those_A": 3.57, "Voronoi_volume_A3": 13.2, "from_the_nearest_Cu_site_A": 0.02, "Bader_charge_e": 0.13}, "emptiest_Cu_site_before_it_was_emptied": {"neighbours_A": {"Cu": [2.53, 2.53, 2.53, 2.53, 2.53, 2.53, 2.53, 2.53, 2.53, 2.53, 2.53, 2.53]}, "next_atom_beyond_those_A": 3.58, "Voronoi_volume_A3": 11.4}, "nearest_atom_to_that_site_now_A": 2.4, "Pb_to_that_A": 4.36, "over_the_lowest_form_eV": {"r²SCAN": 0.51}}], "lowest_form_over_the_lowest_state_of_Pb_here_eV": {"r²SCAN": 0.63, "PBEsol": 0.73, "RPBE": 0.55}, "main_hops": [{"hop": 1, "between_forms": ["A", "A"], "atoms_that_move_A": [["Pb", 1.91]], "Pb_at_the_top": {"neighbours_A": {"Cu": [2.49, 2.49, 2.49, 2.49, 2.83, 2.83, 2.83, 2.83]}, "next_atom_beyond_those_A": 3.33, "Voronoi_volume_A3": 16.1, "Bader_charge_e": 0.27}, "top_over_its_two_ends_eV": {"r²SCAN": [0.28, 0.28]}, "top_over_the_lowest_form_eV": {"r²SCAN": 0.28}}, {"hop": 2, "between_forms": ["A", "B"], "atoms_that_move_A": [["Cu", 2.39]], "Cu_at_the_top": {"neighbours_A": {"Cu": [2.33, 2.34, 2.35, 2.37]}, "next_atom_beyond_those_A": 2.7, "Voronoi_volume_A3": 14.5, "Bader_charge_e": 0.07}, "top_over_its_two_ends_eV": {"r²SCAN": [0.89, 0.38]}, "top_over_the_lowest_form_eV": {"r²SCAN": 0.89}}], "lowest_route_in_any_direction": {"hops_in_a_repeat": 7, "repeat_A": 2.53, "highest_hop": 2, "migration_barrier_eV": {"r²SCAN": 0.89, "PBEsol": 0.9, "RPBE": 0.76}}}, {"defect": "Pb as an interstitial, or on a site beside an interstitial Cu atom", "not_calculated": "The learned potential put this defect's forms, and any routes that it found, over 1 eV above another's."}], "at_the_boundary": [{"defect": "Pb on a site", "searched": {"PET-MAD": {"starts": 21, "forms": 5}, "r²SCAN": {"forms": 2}}, "forms": [{"form": "A", "Pb": {"height_A": 0.0, "neighbours_A": {"Cu": [2.64, 2.65, 2.65, 2.65, 2.68, 2.68, 2.69, 2.69, 2.73, 2.74, 2.74, 2.74]}, "next_atom_beyond_those_A": 3.57, "Voronoi_volume_A3": 13.9, "from_the_nearest_Cu_site_A": 0.06, "Bader_charge_e": 0.13}, "over_the_lowest_form_eV": {"r²SCAN": 0.0}}], "lowest_form_over_the_lowest_state_of_Pb_here_eV": {"r²SCAN": 0.0, "PBEsol": 0.0, "RPBE": 0.0}}, {"defect": "Pb in place of Cu, with one Cu vacancy", "searched": {"PET-MAD": {"starts": 142, "forms": 106, "paths": 170}, "r²SCAN": {"forms": 14, "paths": 13, "further_tops_looked_at": 2}}, "forms": [{"form": "A", "Pb": {"height_A": 0.04, "neighbours_A": {"Cu": [2.52, 2.63, 2.63, 2.83, 2.83, 2.86, 2.86, 3.08, 3.08, 3.13, 3.14, 3.18]}, "next_atom_beyond_those_A": 3.24, "Voronoi_volume_A3": 16.9, "from_the_nearest_Cu_site_A": 1.16, "Bader_charge_e": 0.3}, "emptiest_Cu_site_before_it_was_emptied": {"height_A": 1.19, "neighbours_A": {"Cu": [2.39, 2.49, 2.51, 2.51, 2.51, 2.51, 2.53, 2.53, 2.57, 2.59, 2.59]}, "next_atom_beyond_those_A": 3.48, "Voronoi_volume_A3": 11.8}, "nearest_atom_to_that_site_now_A": 1.24, "Pb_to_that_A": 1.24, "over_the_lowest_form_eV": {"r²SCAN": 0.0}}, {"form": "B", "Pb": {"height_A": 0.1, "neighbours_A": {"Cu": [2.61, 2.61, 2.64, 2.68, 2.69, 2.69, 2.71, 2.72, 2.73, 2.78, 2.78]}, "next_atom_beyond_those_A": 3.49, "Voronoi_volume_A3": 15.1, "from_the_nearest_Cu_site_A": 0.2, "Bader_charge_e": 0.15}, "emptiest_Cu_site_before_it_was_emptied": {"height_A": 1.19, "neighbours_A": {"Cu": [2.39, 2.49, 2.51, 2.51, 2.51, 2.51, 2.53, 2.53, 2.57, 2.59, 2.59]}, "next_atom_beyond_those_A": 3.48, "Voronoi_volume_A3": 11.8}, "nearest_atom_to_that_site_now_A": 2.35, "Pb_to_that_A": 2.4, "over_the_lowest_form_eV": {"r²SCAN": 0.52}}, {"form": "C", "Pb": {"height_A": 1.24, "neighbours_A": {"Cu": [2.56, 2.57, 2.58, 2.6, 2.61, 2.78, 2.82, 2.83, 2.84, 3.1, 3.11]}, "next_atom_beyond_those_A": 3.23, "Voronoi_volume_A3": 15.8, "from_the_nearest_Cu_site_A": 0.51, "Bader_charge_e": 0.21}, "emptiest_Cu_site_before_it_was_emptied": {"height_A": 2.2, "neighbours_A": {"Cu": [2.49, 2.51, 2.51, 2.53, 2.53, 2.54, 2.54, 2.54, 2.54, 2.55, 2.57, 2.57]}, "next_atom_beyond_those_A": 3.55, "Voronoi_volume_A3": 11.5}, "nearest_atom_to_that_site_now_A": 2.05, "Pb_to_that_A": 2.05, "over_the_lowest_form_eV": {"r²SCAN": 0.63}}, {"form": "D", "Pb": {"height_A": 0.96, "neighbours_A": {"Cu": [2.49, 2.59, 2.59, 2.64, 2.71, 2.73, 2.8, 2.82, 2.89, 2.94, 2.97]}, "next_atom_beyond_those_A": 3.19, "Voronoi_volume_A3": 15.7, "from_the_nearest_Cu_site_A": 0.51, "Bader_charge_e": 0.19}, "emptiest_Cu_site_before_it_was_emptied": {"height_A": 0.0, "neighbours_A": {"Cu": [2.53, 2.53, 2.57, 2.57, 2.57, 2.57, 2.57, 2.57, 2.59, 2.59, 2.59, 2.59]}, "next_atom_beyond_those_A": 3.6, "Voronoi_volume_A3": 12.1}, "nearest_atom_to_that_site_now_A": 2.12, "Pb_to_that_A": 2.12, "over_the_lowest_form_eV": {"r²SCAN": 0.77}}, {"form": "E", "Pb": {"height_A": 1.08, "neighbours_A": {"Cu": [2.51, 2.63, 2.66, 2.66, 2.67, 2.67, 2.68, 2.68, 2.69, 2.71, 2.74]}, "next_atom_beyond_those_A": 3.51, "Voronoi_volume_A3": 13.9, "from_the_nearest_Cu_site_A": 0.16, "Bader_charge_e": 0.11}, "emptiest_Cu_site_before_it_was_emptied": {"height_A": 1.19, "neighbours_A": {"Cu": [2.39, 2.49, 2.51, 2.51, 2.51, 2.51, 2.53, 2.53, 2.57, 2.59, 2.59]}, "next_atom_beyond_those_A": 3.48, "Voronoi_volume_A3": 11.8}, "nearest_atom_to_that_site_now_A": 2.21, "Pb_to_that_A": 3.32, "over_the_lowest_form_eV": {"r²SCAN": 0.98}}, {"form": "F", "Pb": {"height_A": 1.11, "neighbours_A": {"Cu": [2.52, 2.66, 2.67, 2.67, 2.67, 2.68, 2.69, 2.69, 2.7, 2.71, 2.76]}, "next_atom_beyond_those_A": 3.36, "Voronoi_volume_A3": 14.1, "from_the_nearest_Cu_site_A": 0.13, "Bader_charge_e": 0.15}, "emptiest_Cu_site_before_it_was_emptied": {"height_A": 2.2, "neighbours_A": {"Cu": [2.49, 2.51, 2.51, 2.53, 2.53, 2.54, 2.54, 2.54, 2.54, 2.55, 2.57, 2.57]}, "next_atom_beyond_those_A": 3.55, "Voronoi_volume_A3": 11.5}, "nearest_atom_to_that_site_now_A": 2.29, "Pb_to_that_A": 4.3, "over_the_lowest_form_eV": {"r²SCAN": 1.15}}], "lowest_form_over_the_lowest_state_of_Pb_here_eV": {"r²SCAN": 0.13, "PBEsol": 0.15, "RPBE": 0.03}, "main_hops": [{"hop": 1, "between_forms": ["D", "B"], "atoms_that_move_A": [["Pb", 1.93]], "Pb_at_the_top": {"height_A": 0.64, "neighbours_A": {"Cu": [2.5, 2.51, 2.56, 2.65, 2.66, 2.75, 2.79]}, "next_atom_beyond_those_A": 3.15, "Voronoi_volume_A3": 16.6, "Bader_charge_e": 0.24}, "top_over_its_two_ends_eV": {"r²SCAN": [0.15, 0.4]}, "top_over_the_lowest_form_eV": {"r²SCAN": 0.92}}, {"hop": 2, "between_forms": ["E", "one that isn't listed"], "atoms_that_move_A": [["Cu", 2.13]], "Cu_at_the_top": {"height_A": 0.27, "neighbours_A": {"Cu": [2.39, 2.41, 2.43, 2.58, 2.72, 2.72, 2.99], "Pb": [2.76]}, "next_atom_beyond_those_A": 3.01, "Voronoi_volume_A3": 15.4, "Bader_charge_e": 0.09}, "top_over_the_lowest_form_eV": {"r²SCAN": 1.07}}, {"hop": 3, "between_forms": ["A", "E"], "atoms_that_move_A": [["Cu", 2.6], ["Pb", 1.05]], "Pb_at_the_top": {"height_A": 1.02, "neighbours_A": {"Cu": [2.51, 2.61, 2.64, 2.67, 2.67, 2.68, 2.7, 2.71, 2.71, 2.76, 2.79]}, "next_atom_beyond_those_A": 3.17, "Voronoi_volume_A3": 14.0, "Bader_charge_e": 0.13}, "top_over_its_two_ends_eV": {"r²SCAN": [1.16, 0.18]}, "top_over_the_lowest_form_eV": {"r²SCAN": 1.16}}, {"hop": 4, "between_forms": ["one that isn't listed", "one that isn't listed"], "atoms_that_move_A": [["Cu", 2.61]], "Cu_at_the_top": {"height_A": 0.47, "neighbours_A": {"Cu": [2.29, 2.34, 2.48, 2.54, 2.54]}, "next_atom_beyond_those_A": 2.82, "Voronoi_volume_A3": 15.3, "Bader_charge_e": 0.08}, "top_over_the_lowest_form_eV": {"r²SCAN": 1.32}}, {"hop": 5, "between_forms": ["one that isn't listed", "one that isn't listed"], "atoms_that_move_A": [["Cu", 2.36]], "Cu_at_the_top": {"height_A": 0.76, "neighbours_A": {"Cu": [2.32, 2.39, 2.39, 2.54, 2.54, 2.58, 2.62], "Pb": [2.88]}, "next_atom_beyond_those_A": 2.96, "Voronoi_volume_A3": 14.3, "Bader_charge_e": 0.03}, "top_over_the_lowest_form_eV": {"r²SCAN": 1.35}}, {"hop": 6, "between_forms": ["one that isn't listed", "one that isn't listed"], "atoms_that_move_A": [["Cu", 2.52]], "Cu_at_the_top": {"height_A": 0.62, "neighbours_A": {"Cu": [2.36, 2.36, 2.37, 2.47, 2.55, 2.61, 2.72]}, "next_atom_beyond_those_A": 2.96, "Voronoi_volume_A3": 14.6, "Bader_charge_e": 0.03}, "top_over_the_lowest_form_eV": {"r²SCAN": 1.36}}, {"hop": 7, "between_forms": ["F", "C"], "atoms_that_move_A": [["Cu", 2.35]], "Cu_at_the_top": {"height_A": 2.22, "neighbours_A": {"Cu": [2.35, 2.36, 2.4, 2.4, 2.6, 2.68, 2.76, 2.89], "Pb": [2.77]}, "next_atom_beyond_those_A": 3.15, "Voronoi_volume_A3": 14.2, "Bader_charge_e": 0.04}, "top_over_its_two_ends_eV": {"r²SCAN": [0.23, 0.75]}, "top_over_the_lowest_form_eV": {"r²SCAN": 1.38}}], "lowest_route_along_[1-10]": {"hops_in_a_repeat": 5, "repeat_A": {"[1-10]": 2.53, "[33-2]": 0.0}, "highest_hop": 3, "migration_barrier_eV": {"r²SCAN": 1.16, "PBEsol": 1.23, "RPBE": 1.07}}, "lowest_route_along_[33-2]": {"hops_in_a_repeat": 12, "repeat_A": {"[1-10]": 1.26, "[33-2]": 4.19}, "highest_hop": 7, "migration_barrier_eV": {"r²SCAN": 1.38, "PBEsol": 1.46, "RPBE": 1.25}}}, {"defect": "Pb as an interstitial, or on a site beside an interstitial Cu atom", "not_calculated": "The learned potential put this defect's forms, and any routes that it found, over 1 eV above another's."}], "result": {"in the perfect crystal": {"carried_in_r²SCAN_by": "Pb in place of Cu, with one Cu vacancy", "activation_energy_eV": {"r²SCAN": 1.52, "PBEsol": 1.63, "RPBE": 1.31}}, "along [1-10]": {"carried_in_r²SCAN_by": "Pb in place of Cu, with one Cu vacancy", "activation_energy_eV": {"r²SCAN": 1.29, "PBEsol": 1.38, "RPBE": 1.09}}, "along [33-2]": {"carried_in_r²SCAN_by": "Pb in place of Cu, with one Cu vacancy", "activation_energy_eV": {"r²SCAN": 1.51, "PBEsol": 1.61, "RPBE": 1.28}}, "segregation_energy_eV_negative_if_bound": {"r²SCAN": -0.52, "PBEsol": -0.53, "RPBE": -0.43}, "easiest_top_over_the_lowest_state_in_the_perfect_crystal_eV": {"r²SCAN": 0.77, "PBEsol": 0.85, "RPBE": 0.67}, "easiest_direction_less_the_perfect_crystal_eV": {"r²SCAN": -0.24, "PBEsol": -0.25, "RPBE": -0.22}, "agreement": "The methods agree on the sign. In r²SCAN, PBEsol and RPBE the activation energy is lower along the boundary. They span 0.03 eV, or 12% of the largest.", "with_the_segregation_energy_counted": {"about": "That difference plus the segregation energy is the change in the activation energy of the flux of Pb, while it's dilute and in equilibrium with the perfect crystal. A strongly bound one soon fills its sites, and then gains less.", "easiest_direction_less_the_perfect_crystal_eV": {"r²SCAN": -0.75, "PBEsol": -0.77, "RPBE": -0.64}, "agreement": "The methods agree on the sign. In r²SCAN, PBEsol and RPBE that flux has a lower activation energy along the boundary. They span 0.13 eV, or 17% of the largest."}, "log10_rates": {"about": "The common logarithm of (kT/h) exp(−E/kT), per second, with that activation energy as E. The prefactor is assumed, and entropies and correlation are left out, so it may be off by a few powers of ten.", "at_100_C": {"easiest direction": {"r²SCAN": -4.5, "PBEsol": -5.7, "RPBE": -1.8, "spread": 3.9}, "perfect crystal": {"r²SCAN": -7.6, "PBEsol": -9.1, "RPBE": -4.8, "spread": 4.3}}, "at_400_C": {"easiest direction": {"r²SCAN": 3.5, "PBEsol": 2.8, "RPBE": 5.0, "spread": 2.2}, "perfect crystal": {"r²SCAN": 1.8, "PBEsol": 0.9, "RPBE": 3.3, "spread": 2.4}}}}, "structures": {"of": "Pb in place of Cu, with one Cu vacancy, at the boundary, relaxed in r²SCAN", "cell_A": [[5.0567, -8.3857, 0.0], [5.0567, 8.3857, 0.0], [0.0, 0.0, 24.0057]], "boundary_at_z_A": 12.0, "symbols": "Cu Cu Cu Cu Cu Cu Cu Cu Cu Cu Cu Cu Cu Cu Cu Cu Cu Cu Cu Cu Cu Cu Cu Cu Cu Cu Cu Cu Cu Cu Cu Cu Cu Cu Cu Cu Cu Cu Cu Cu Cu Cu Cu Cu Cu Cu Cu Cu Cu Cu Cu Cu Cu Cu Cu Cu Cu Cu Cu Cu Cu Cu Cu Cu Cu Cu Cu Cu Cu Cu Cu Cu Cu Cu Cu Cu Cu Cu Cu Cu Cu Cu Cu Cu Cu Cu Cu Cu Cu Cu Cu Cu Cu Cu Cu Cu Cu Cu Cu Cu Cu Cu Cu Cu Cu Cu Cu Cu Cu Cu Cu Cu Cu Cu Cu Cu Cu Cu Cu Cu Cu Cu Cu Cu Cu Cu Cu Cu Cu Cu Cu Cu Cu Cu Cu Cu Cu Cu Cu Cu Cu Cu Cu Cu Cu Cu Cu Cu Cu Cu Cu Cu Cu Cu Cu Cu Cu Cu Cu Cu Cu Cu Cu Cu Cu Cu Cu Cu Cu Cu Cu Cu Cu Cu Pb", "lowest_form_A": [[3.16, 2.12, 0.0], [1.9, 0.2, 1.2], [1.9, 0.2, 22.81], [5.69, 2.12, 0.0], [4.42, 0.2, 1.2], [4.42, 0.2, 22.81], [6.95, 6.31, 0.0], [5.69, 4.39, 1.2], [5.69, 4.39, 22.81], [6.95, -2.08, 0.0], [5.69, -4.0, 1.2], [5.69, -4.0, 22.81], [8.22, 2.12, 0.0], [6.95, 0.2, 1.2], [6.95, 0.2, 22.81], [9.48, 6.31, 0.0], [8.22, 4.39, 1.2], [8.22, 4.39, 22.81], [9.48, -2.08, 0.0], [8.22, -4.0, 1.2], [8.22, -4.0, 22.81], [10.75, 2.12, 0.0], [9.48, 0.2, 1.2], [9.48, 0.2, 22.81], [1.9, 2.47, 2.2], [0.64, 0.57, 3.33], [3.16, 2.86, 4.38], [1.9, 0.96, 5.47], [1.91, 3.25, 6.54], [0.65, 1.35, 7.63], [3.16, 3.63, 8.7], [1.91, 1.72, 9.83], [0.53, 1.85, 12.01], [1.92, 1.72, 14.18], [3.16, 3.63, 15.3], [0.65, 1.34, 16.38], [1.91, 3.24, 17.46], [1.9, 0.95, 18.53], [3.16, 2.85, 19.63], [0.64, 0.57, 20.68], [1.9, 2.47, 21.8], [4.42, 2.47, 2.2], [3.16, 0.57, 3.33], [5.69, 2.85, 4.37], [4.43, 0.95, 5.47], [4.43, 3.24, 6.53], [3.16, 1.35, 7.63], [5.7, 3.62, 8.65], [4.43, 1.72, 9.76], [4.49, 3.97, 10.79], [3.3, 1.85, 12.01], [4.48, 3.97, 13.21], [4.43, 1.72, 14.24], [5.7, 3.62, 15.35], [3.17, 1.34, 16.38], [4.43, 3.24, 17.48], [4.43, 0.95, 18.54], [5.69, 2.85, 19.63], [3.16, 0.57, 20.68], [4.42, 2.47, 21.8], [5.69, 6.66, 2.2], [4.43, 4.76, 3.32], [6.96, 7.04, 4.37], [5.69, 5.14, 5.47], [5.7, 7.43, 6.52], [4.43, 5.53, 7.63], [6.97, 7.8, 8.66], [5.7, 5.89, 9.78], [5.72, 8.13, 10.79], [4.45, 6.27, 12.0], [5.72, 8.13, 13.22], [5.7, 5.89, 14.22], [6.97, 7.8, 15.35], [4.43, 5.52, 16.37], [5.7, 7.43, 17.48], [5.69, 5.14, 18.53], [6.96, 7.04, 19.63], [4.43, 4.76, 20.68], [5.69, 6.66, 21.8], [5.69, -1.72, 2.2], [4.43, -3.62, 3.32], [6.96, -1.34, 4.37], [5.7, -3.24, 5.47], [5.7, -0.96, 6.53], [4.45, -2.86, 7.63], [6.97, -0.57, 8.69], [5.71, -2.47, 9.82], [5.66, -0.14, 10.79], [4.44, -2.11, 12.0], [5.66, -0.13, 13.22], [5.71, -2.48, 14.19], [6.97, -0.58, 15.32], [4.45, -2.86, 16.38], [5.7, -0.96, 17.48], [5.7, -3.24, 18.53], [6.96, -1.34, 19.64], [4.43, -3.62, 20.68], [5.69, -1.72, 21.8], [6.96, 2.47, 2.2], [5.69, 0.57, 3.32], [8.22, 2.85, 4.37], [6.96, 0.95, 5.46], [6.96, 3.23, 6.52], [5.7, 1.33, 7.62], [8.23, 3.62, 8.66], [6.97, 1.73, 9.78], [6.97, 3.99, 10.8], [5.74, 2.09, 12.0], [6.97, 3.99, 13.2], [6.97, 1.73, 14.23], [8.23, 3.62, 15.35], [5.7, 1.33, 16.39], [6.96, 3.23, 17.48], [6.96, 0.95, 18.54], [8.22, 2.85, 19.63], [5.69, 0.57, 20.68], [6.95, 2.47, 21.8], [8.22, 6.66, 2.2], [6.96, 4.76, 3.33], [9.49, 7.05, 4.37], [8.23, 5.14, 5.47], [8.23, 7.43, 6.52], [6.96, 5.53, 7.61], [9.49, 7.81, 8.66], [8.24, 5.89, 9.78], [8.22, 8.13, 10.79], [6.97, 6.23, 12.0], [8.22, 8.13, 13.22], [8.24, 5.89, 14.22], [9.49, 7.81, 15.35], [6.97, 5.53, 16.39], [8.23, 7.43, 17.48], [8.23, 5.14, 18.53], [9.49, 7.04, 19.64], [6.96, 4.76, 20.68], [8.22, 6.66, 21.8], [8.22, -1.72, 2.2], [6.96, -3.62, 3.32], [9.49, -1.34, 4.37], [8.22, -3.24, 5.47], [8.22, -0.96, 6.53], [6.97, -2.85, 7.64], [9.5, -0.58, 8.66], [8.23, -2.48, 9.82], [8.28, -0.14, 10.79], [6.97, -1.78, 12.01], [8.28, -0.14, 13.22], [8.23, -2.48, 14.18], [9.5, -0.58, 15.35], [6.97, -2.86, 16.36], [8.22, -0.96, 17.48], [8.22, -3.24, 18.54], [9.49, -1.34, 19.64], [6.96, -3.62, 20.68], [8.22, -1.72, 21.8], [9.48, 2.47, 2.2], [8.22, 0.57, 3.32], [10.75, 2.86, 4.38], [9.49, 0.95, 5.47], [9.5, 3.24, 6.53], [8.23, 1.33, 7.62], [10.78, 3.63, 8.71], [9.51, 1.72, 9.77], [9.45, 3.97, 10.8], [8.21, 2.09, 12.0], [9.46, 3.97, 13.21], [9.51, 1.72, 14.24], [10.78, 3.63, 15.3], [8.23, 1.33, 16.39], [9.5, 3.24, 17.48], [9.49, 0.95, 18.54], [10.75, 2.85, 19.63], [8.22, 0.57, 20.68], [9.48, 2.47, 21.8], [1.91, 4.09, 11.96]], "top_of_the_easiest_route_A": [[3.16, 2.12, 0.0], [1.9, 0.2, 1.2], [1.9, 0.2, 22.81], [5.69, 2.12, 0.0], [4.42, 0.2, 1.2], [4.42, 0.2, 22.81], [6.95, 6.31, 0.0], [5.69, 4.39, 1.2], [5.69, 4.39, 22.81], [6.95, -2.08, 0.0], [5.69, -4.0, 1.2], [5.69, -4.0, 22.81], [8.22, 2.12, 0.0], [6.95, 0.2, 1.2], [6.95, 0.2, 22.81], [9.48, 6.31, 0.0], [8.22, 4.39, 1.2], [8.22, 4.39, 22.81], [9.48, -2.08, 0.0], [8.22, -4.0, 1.2], [8.22, -4.0, 22.81], [10.75, 2.12, 0.0], [9.48, 0.2, 1.2], [9.48, 0.2, 22.81], [1.89, 2.47, 2.2], [0.62, 0.57, 3.32], [3.15, 2.86, 4.36], [1.88, 0.96, 5.45], [1.88, 3.25, 6.51], [0.61, 1.34, 7.59], [3.16, 3.62, 8.66], [1.89, 1.61, 9.74], [0.56, 1.86, 12.05], [1.95, 1.71, 14.22], [3.27, 3.63, 15.5], [0.69, 1.35, 16.4], [1.93, 3.24, 17.52], [1.93, 0.95, 18.55], [3.19, 2.85, 19.66], [0.65, 0.57, 20.68], [1.9, 2.47, 21.81], [4.42, 2.47, 2.2], [3.16, 0.57, 3.32], [5.67, 2.86, 4.36], [4.42, 0.96, 5.46], [4.41, 3.25, 6.52], [3.15, 1.35, 7.6], [5.64, 3.63, 8.68], [4.42, 1.73, 9.8], [4.45, 3.97, 11.0], [3.21, 1.86, 11.99], [2.7, 3.91, 13.3], [4.43, 1.81, 14.19], [5.74, 3.63, 15.32], [3.2, 1.33, 16.4], [4.5, 3.23, 17.54], [4.46, 0.95, 18.55], [5.73, 2.85, 19.66], [3.18, 0.57, 20.69], [4.44, 2.47, 21.81], [5.68, 6.66, 2.2], [4.41, 4.77, 3.32], [6.94, 7.05, 4.36], [5.67, 5.15, 5.45], [5.67, 7.44, 6.5], [4.4, 5.54, 7.61], [6.93, 7.78, 8.64], [5.65, 5.88, 9.8], [5.69, 8.11, 10.81], [4.45, 6.26, 12.06], [5.76, 8.11, 13.24], [5.74, 5.86, 14.22], [7.01, 7.8, 15.35], [4.5, 5.54, 16.42], [5.74, 7.44, 17.5], [5.74, 5.15, 18.56], [6.99, 7.04, 19.65], [4.44, 4.76, 20.69], [5.7, 6.66, 21.81], [5.68, -1.72, 2.2], [4.42, -3.62, 3.32], [6.94, -1.33, 4.37], [5.67, -3.23, 5.47], [5.67, -0.94, 6.53], [4.38, -2.84, 7.6], [6.94, -0.55, 8.68], [5.6, -2.38, 9.74], [5.68, -0.17, 10.82], [4.46, -2.12, 12.01], [5.71, -0.16, 13.23], [5.79, -2.5, 14.2], [6.99, -0.56, 15.35], [4.49, -2.86, 16.36], [5.73, -0.95, 17.48], [5.72, -3.24, 18.54], [6.98, -1.34, 19.64], [4.44, -3.62, 20.68], [5.7, -1.72, 21.81], [6.95, 2.47, 2.19], [5.68, 0.57, 3.32], [8.2, 2.86, 4.36], [6.94, 0.96, 5.46], [6.92, 3.25, 6.51], [5.68, 1.36, 7.62], [8.16, 3.62, 8.64], [6.95, 1.73, 9.8], [6.86, 3.97, 10.81], [5.71, 2.06, 12.03], [6.99, 3.98, 13.2], [6.98, 1.73, 14.23], [8.29, 3.62, 15.32], [5.71, 1.35, 16.38], [7.0, 3.24, 17.48], [6.98, 0.96, 18.54], [8.25, 2.86, 19.63], [5.7, 0.57, 20.69], [6.97, 2.47, 21.81], [8.21, 6.67, 2.2], [6.94, 4.77, 3.32], [9.47, 7.05, 4.37], [8.19, 5.15, 5.45], [8.2, 7.44, 6.5], [6.91, 5.53, 7.6], [9.45, 7.85, 8.65], [8.15, 5.9, 9.76], [8.21, 8.11, 10.79], [6.98, 6.21, 12.01], [8.26, 8.14, 13.22], [8.28, 5.88, 14.2], [9.53, 7.81, 15.34], [7.02, 5.52, 16.38], [8.27, 7.42, 17.49], [8.26, 5.14, 18.54], [9.51, 7.04, 19.64], [6.98, 4.76, 20.69], [8.23, 6.66, 21.81], [8.21, -1.72, 2.2], [6.94, -3.62, 3.32], [9.46, -1.34, 4.36], [8.2, -3.23, 5.46], [8.2, -0.94, 6.52], [6.93, -2.84, 7.62], [9.48, -0.56, 8.66], [8.24, -2.42, 9.79], [8.23, -0.17, 10.82], [7.01, -1.96, 12.09], [8.29, -0.16, 13.23], [8.31, -2.4, 14.3], [9.55, -0.56, 15.37], [7.01, -2.85, 16.4], [8.26, -0.95, 17.49], [8.26, -3.24, 18.55], [9.51, -1.34, 19.64], [6.97, -3.62, 20.68], [8.23, -1.72, 21.8], [9.48, 2.47, 2.2], [8.21, 0.57, 3.32], [10.73, 2.86, 4.36], [9.46, 0.96, 5.45], [9.45, 3.24, 6.5], [8.2, 1.35, 7.62], [10.67, 3.62, 8.61], [9.47, 1.71, 9.79], [9.24, 3.99, 10.81], [8.2, 2.07, 12.03], [9.59, 3.96, 13.2], [9.54, 1.71, 14.25], [10.87, 3.63, 15.29], [8.26, 1.34, 16.4], [9.53, 3.24, 17.46], [9.51, 0.96, 18.54], [10.76, 2.85, 19.64], [8.23, 0.57, 20.68], [9.49, 2.47, 21.81], [1.74, 4.0, 10.99]]}, "run_times": ["search for forms and paths on the learned potential PET-MAD, 13 runs (107 to 176 atoms): 2 to 5,252 s each on 8 vCPUs (AMD EPYC, Intel Xeon).", "search for forms and paths on the learned potential PET-MAD, 2 runs (175 to 177 atoms): 1,689 to 2,988 s each on 16 vCPUs (AMD EPYC).", "force constants on the learned potential PET-MAD, from which DFT's optimiser starts, 11 runs (175 to 176 atoms): 56 to 240 s each on 8 vCPUs (AMD EPYC, Intel Xeon).", "r²SCAN relaxations of forms, paths and saddles in the DFT code, 12 runs (175 to 176 atoms): 18 to 54 s each on one H100.", "r²SCAN single point, with a search for lower electronic states, in the DFT code, 19 runs (107 to 176 atoms): 35 to 66 s each on one H100.", "PBEsol stresses of the perfect crystal, for its lattice, in the DFT code (1 atoms): 4 s on 16 vCPUs (AMD EPYC).", "PBEsol single point, with a search for lower electronic states, in the DFT code, 5 runs (175 to 176 atoms): 25 to 36 s each on one H100.", "RPBE stresses of the perfect crystal, for its lattice, in the DFT code (1 atoms): 5 s on 16 vCPUs (AMD EPYC).", "RPBE single point, with a search for lower electronic states, in the DFT code, 5 runs (175 to 176 atoms): 26 to 27 s each on one H100.", "r²SCAN single point, with a search for lower electronic states, in the DFT code, 2 runs (108 to 176 atoms): 371 to 789 s each on 16 vCPUs (AMD EPYC).", "PBEsol single point, with a search for lower electronic states, in the DFT code (176 atoms): 521 s on 16 vCPUs (AMD EPYC).", "RPBE single point, with a search for lower electronic states, in the DFT code (176 atoms): 469 s on 16 vCPUs (AMD EPYC).", "r²SCAN relaxations of forms, paths and saddles in the DFT code, 5 runs (107 to 108 atoms): 249 to 477 s each on 8 vCPUs (AMD EPYC 9755).", "PBEsol single point, with a search for lower electronic states, in the DFT code, 4 runs (107 to 108 atoms): 311 to 678 s each on 8 vCPUs (AMD EPYC, AMD EPYC 9755).", "RPBE single point, with a search for lower electronic states, in the DFT code, 4 runs (107 to 108 atoms): 339 to 638 s each on 8 vCPUs (AMD EPYC, AMD EPYC 9755)."]}